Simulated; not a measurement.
{"formula": "CeHCl2", "space_group": "P6_3/mmc", "property": "effective masses", "method": {"name": "r²SCAN+rVV10 without spin–orbit coupling or phonons, as the bare bands' conductivity masses, averaged over each edge's carriers at 300 K", "program": "The DFT code and BoltzTraP2 26.3.1"}, "notes": ["A carrier's mass is the harmonic mean over directions.", "The distance to the next band is the least at one k-point, among the states within 0.1 eV of the edge.", "The masses are averaged over magnetic domains.", "The moments are held in their order, which a real crystal may have lost at 300 K. Another order, even of nearly the same energy, can halve or double a heavy mass.", "Values are capped at 50 mₑ. A heavier mass is only rough, and the interpolation's noise can make it far too light.", "The remaining notes are on the crystal's structure and ground state.", "r²SCAN leaves the 4f electron of trivalent Ce at the Fermi level, which can make an insulator a metal. A partly filled 4f shell has several states in r²SCAN, and a calculation can end in one that is up to 0.1 eV per atom above the lowest.", "r²SCAN+rVV10 can choose the wrong magnetic order, or give one to a crystal that really has none."], "caution": "Some of these results are doubtful; see the notes after them.", "values": {"electron_mass_mₑ": 26, "electron_masses_by_direction_mₑ": {"in the ab plane": 18, "along c": "over 50"}, "electron_density_of_states_mass_mₑ": 15, "effective_density_of_conduction_states_at_300_K_per_cm3": 1.4e+21, "distance_to_the_next_conduction_band_of_its_spin_eV": 0.0, "hole_mass_mₑ": 43, "hole_masses_by_direction_mₑ": {"in the ab plane": 30, "along c": "over 50"}, "hole_density_of_states_mass_mₑ": 20, "effective_density_of_valence_states_at_300_K_per_cm3": 2.3e+21, "distance_to_the_next_valence_band_of_its_spin_eV": 0.0}, "structure": {"cell": {"a": 3.968, "c": 12.852}, "sites": [["Ce", "2b", 0, 0, 0.25], ["H", "2c", "1/3", "2/3", 0.25], ["Cl", "4f", "1/3", "2/3", 0.6121]], "relaxed_in": "r²SCAN+rVV10", "starting_structure": "a calculated one from the Open Quantum Materials Database"}, "ground_state": {"method": "r²SCAN+rVV10", "program": "dft", "energy_above_hull_meV_per_atom": 0, "magnetic_order": "antiferromagnetic", "kind_of_order_is_decided_in_this_method": false}, "notes_on_the_results": {"notes": ["Electrons: 17.8 mₑ in the ab plane and 430 along c, with a harmonic mean of 26.1. Their density-of-states mass, with all bands and valleys, is 14.9 mₑ. At the edge's own wavevector, the next band of its spin lies 0.01 eV higher. Among the states within 0.1 eV of the edge, that vertical distance falls to zero.", "Holes: 29.7 mₑ in the ab plane and 510 along c, with a harmonic mean of 43.4. Their density-of-states mass, with all bands and valleys, is 20.4 mₑ. At the edge's own wavevector, the next band of its spin lies 0.01 eV lower. Among the states within 0.1 eV of the edge, that vertical distance falls to zero.", "The gap of these bands, 0.83 eV, is well under HSE06's, 4.27, so their edges may be other states than the real ones, or have other shapes.", "The conduction band may be cerium's 4f, which r²SCAN misplaces.", "The magnetic cell is twice as large as the crystal's primitive cell. That folds the bands, so the next band can be the same one, brought from another wavevector.", "The remaining notes are on the crystal's structure and ground state.", "The magnetic order is undecided, since the states that were compared may fill their orbitals differently.", "In its magnetic order, a distortion strains the crystal by up to 0.4% and shifts atoms by up to 0.01 Å, which is averaged out in the structure that is given.", "Beside the open 4f shell of trivalent Ce, the gap in r²SCAN+rVV10 usually opens at the 4f levels, and one of this size was typically a third of HSE06's in our tests."], "on_the_method": {"known_error": "We have no test on magnets or on bands as narrow as its electrons' and holes', whose masses depend strongly on the functional, and whose real carriers often hop as small polarons."}}, "run_times": {"this_property": ["r²SCAN+rVV10 single point with band energies, 4 runs (16 atoms, 60 k-points, spin-polarised): from 58 s (bands at 24 k-points) to 89 s (bands at 320 k-points) on 16 vCPUs, summing to 4.7 min.", "BoltzTraP2, band interpolation and Boltzmann transport (16 atoms, 16 bands, 40 irreducible k-points): 7 s on 4 vCPUs (AMD EPYC).", "Together these used 76 vCPU-minutes."]}}